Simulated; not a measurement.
{"formula": "CrMnGaC", "space_group": "P6_3mc", "property": "plasma frequency and Fermi velocity", "method": {"name": "r²SCAN", "program": "The DFT code and BoltzTraP2 26.3.1", "known_error": "In our tests on 28 metals, its plasma frequencies missed the measured ones by 13% in the median and were mostly too high, most of all in the magnets Fe and FeSn, at 1.7 and 2.6 times the measured."}, "notes": ["BoltzTraP2 interpolated the bands from 1909 irreducible k-points. The sums over the Fermi surface are at 300 K, without spin–orbit coupling. The plasma frequency is Drude's, unscreened. All electrons are taken to have one mean free path λ, which isn't calculated. Correlations that make electrons heavier are left out.", "These are the figures of the magnetic order that is given, and can change much with that order.", "The remaining notes are on the crystal's structure and ground state.", "r²SCAN puts the magnetic metals Cr, Fe and Co too low in energy beside many of their compounds, so one that has been made can seem unstable, most of all where that element is among its competing phases.", "r²SCAN can give a metal moments that are too large, or that the real one lacks, and can choose the wrong order."], "caution": "Some of these results are doubtful; see the notes after them.", "structure": {"cell": {"a": 2.943, "c": 12.312}, "sites": [["Cr", "2b", "1/3", "2/3", 0], ["Mn", "2b", "1/3", "2/3", 0.3312], ["Ga", "2b", "1/3", "2/3", 0.6639], ["C", "2a", 0, 0, 0.4215]], "relaxed_in": "r²SCAN", "starting_structure": "a calculated one from the Open Quantum Materials Database"}, "values": {"plasma_frequency_eV": 1.11, "rms_fermi_velocity_1e5_m_per_s": 1.53, "resistivity_times_mean_free_path_1e-16_ohm_m2": 70.2, "lowest_plasma_frequency_eV": 0.83, "highest_plasma_frequency_eV": 1.22, "resistivity_times_mean_free_path_along_best_axis_1e-16_ohm_m2": 58.3, "resistivity_times_mean_free_path_along_worst_axis_1e-16_ohm_m2": 118}, "ground_state": {"method": "r²SCAN", "program": "dft", "energy_above_hull_meV_per_atom": 14, "magnetic_order": "antiferromagnetic"}, "notes_on_the_results": {"notes": ["The plasma frequency is 1.22 eV in the ab plane and 0.83 along c, with a root mean square of 1.11. On their own k-mesh, these sums have 0.23 states per eV and atom at the Fermi level.", "The resistivity times λ is 58.3 × 10⁻¹⁶ Ω m² in the ab plane and 118 along c, with a harmonic mean of 70.2.", "In this method it has few carriers, whose number rests on a slight overlap of the bands, so these figures are only rough."]}, "run_times": {"this_property": ["r²SCAN single point with band energies, 8 runs (8 atoms, 1,156 k-points, spin-polarised): from 19 s (bands at 111 k-points) to 36 s (bands at 955 k-points) on 16 vCPUs (AMD EPYC), summing to 3.7 min.", "BoltzTraP2, band interpolation and Boltzmann transport, 4 runs (8 atoms, 10 bands): from 4 s (111 irreducible k-points) to 30 s (1,909 irreducible k-points) on 4 vCPUs (AMD EPYC), summing to 45 s.", "Together these used 62 vCPU-minutes."]}}